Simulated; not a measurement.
{"formula": "CuCd2V2O8", "space_group": "P-1", "property": "refractive index and optical absorption", "method": {"name": "r²SCAN by independent particles, moved to HSE06's gap, without excitons, local fields, phonons or spin–orbit coupling", "program": "dft", "known_error": "We have no test on magnets, and in our tests on 54 other crystals with direct gaps over 1.2 eV, it missed the refractive index measured below the gap by 3% on average."}, "notes": ["The onsets share the error of HSE06's gap. In our tests on nine magnetic oxides of copper, HSE06's gap was always wider than the measured one, by 1.4 eV on average.", "The remaining notes are on the crystal's structure and ground state.", "r²SCAN can choose the wrong magnetic order, or give one to a crystal that really has none."], "caution": "Some of these results are doubtful; see the notes after them.", "values": {"refractive_index_at_long_wavelengths": 2.04, "electronic_permittivity": 4.15, "refractive_index_at_589_nm": 2.1, "refractive_index_at_589_nm_by_polarisation": {"at 44° from c": 2.01, "at 26° from b": 2.1, "at 14° from a": 2.18}, "birefringence_at_long_wavelengths": 0.138, "birefringence_at_589_nm": 0.167, "abbe_number": 24, "onset_of_direct_absorption_at_1_per_μm_eV": 3.65, "onset_above_band_gap_eV": 0.06, "onset_of_direct_absorption_at_10_per_μm_eV": 3.65, "direct_absorption_at_589_nm_per_μm": 0, "efficiency_of_an_ideal_solar_cell_0.5_μm_thick_by_direct_absorption_percent": 0.5}, "structure": {"cell": {"a": 5.331, "b": 5.352, "c": 6.692, "alpha": 70.63, "beta": 78.86, "gamma": 71.22}, "sites": [["Cu", "1a", 0, 0, 0], ["Cd", "2i", 0.235, 0.5244, 0.6661], ["V", "2i", 0.3857, 0.1459, 0.2225], ["O", "2i", 0.1929, 0.3656, 0.3598], ["O", "2i", 0.2237, 0.2153, 0.9993], ["O", "2i", 0.2984, 0.8008, 0.8407], ["O", "2i", 0.3924, 0.8178, 0.3733]], "relaxed_in": "r²SCAN", "starting_structure": "a calculated one from the Open Quantum Materials Database"}, "ground_state": {"method": "r²SCAN", "program": "dft", "energy_above_hull_meV_per_atom": 18, "magnetic_order": "antiferromagnetic"}, "notes_on_the_results": {"notes": ["Every transition is moved up by 2.05 eV, which makes the least direct gap 3.65 eV, as in HSE06. The band gap in HSE06 is 3.59 eV, and without phonons nothing is absorbed between the two.", "The transition across r²SCAN's least direct gap is weak: its Kane energy 2|p|²/m is 0.14 eV, as a mean over polarisations. No transition at that point up to 3.0 eV higher has a mean Kane energy of 1 eV. But absorption is strong just above that gap, so the transition across the least direct gap doesn't describe the edge.", "The polarisations' onsets lie close together: their spread, from where one reaches 1 per μm to where all do, is 0.02 eV.", "Up to 11 eV, the mean ε₂, smoothed by 0.1 eV, has peaks of 4.7 at 6.5 eV and 5.5 at 8.1 eV.", "The shift exceeds the gap that it corrects, so the strength of the absorption near the edge is uncertain. Where that absorption is strong, the index is uncertain too, even at long wavelengths. In a magnet one shift for all transitions is crude, and those within an ion's own shell, which colour many such crystals, are missing.", "The remaining notes are on the crystal's structure and ground state.", "Without a U, the gap in r²SCAN of a compound with moments on an open d shell can be several times too narrow."]}, "run_times": {"this_property": ["HSE06 single point with band energies (26 atoms, 24 k-points, bands at 6 k-points, spin-polarised): 67 s on 16 vCPUs (Intel Xeon).", "r²SCAN single point with independent-particle optics (26 atoms, 120 k-points, 30-point k-mesh for the optics, 228 bands, k·p interpolation between the k-points, spin-polarised): 99 s on 16 vCPUs (Intel Xeon).", "r²SCAN single point with independent-particle optics (26 atoms, 120 k-points, 1 k-point for the optics, 57 empty bands, spin-polarised): 60 s on 16 vCPUs (Intel Xeon).", "Together these used 60 vCPU-minutes."]}}